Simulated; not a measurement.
{"formula": "MgAg8", "space_group": "I4/mmm", "property": "orbital make-up of the electronic states", "method": {"name": "r²SCAN, with Löwdin's projections of the states", "program": "our DFT code", "known_error": "In our tests on 61 crystals, our DFT code and VASP agreed within 0.05 eV on a centre and 1 point on a share nine times in ten, but another choice of orbitals often changes a share by 10 to 60% of itself, and typically moves a centre by 0.1 eV, or by 0.3 for an early metal's d and 0.7 for a metal's p."}, "notes": ["Our DFT code projects the states on free atoms' orbitals, made orthogonal by Löwdin's method, and our own script averages over energy, so counts and shares are approximate.", "A shell's centre is the mean energy of the middle 80% of its filled states, over all its element's atoms, and its marks are the means around their 10% and 90% points. Its count includes its share of the bonds, so a formally empty shell has one too.", "Energies are from the Fermi level, and states are counted down to −12 eV. A shell may have gaps between its marks, so its centre is a mean and needn't be a level. Weight in a distant band can pull a mark far out, and the centre too.", "Densities of states are of both spins, and are converged to about 5%, except beside narrow peaks and in dips. Those at the Fermi level are averaged over about 0.1 eV, so beside a steep edge they take in its tail."], "caution": "Some of these results are doubtful; see the notes after them.", "values": {"filled_shells": {"Ag 4d": {"electrons_per_atom": 9.9, "centre_eV": -4.89, "lower_mark_eV": -6.2, "upper_mark_eV": -3.6}}, "states_at_the_fermi_level_per_eV_per_atom": 0.29, "mean_states_per_eV_per_atom_in_ranges_from_the_fermi_level": {"−1.5 to 0 eV": 0.25, "−0.3 to 0 eV": 0.27, "0 to 0.3 eV": 0.26, "0 to 1.5 eV": 0.26}, "shares_at_the_fermi_level_percent": {"Ag 4d": 12, "the rest": 88}, "states_at_the_fermi_level_per_eV_per_atom_of_its_element": {"Ag 4d": 0.041}}, "structure": {"cell": {"a": 8.699, "c": 4.128}, "sites": [["Mg", "2a", 0, 0, 0], ["Ag", "8h", 0.3335, 0.3335, 0], ["Ag", "8i", 0.333, 0, 0]], "relaxed_in": "r²SCAN", "starting_structure": "a calculated one from the Alexandria database"}, "ground_state": {"method": "r²SCAN", "program": "our DFT code", "energy_above_hull_meV_per_atom": 4, "magnetic_order": "none"}, "notes_on_the_results": {"notes": ["Within 1.5 eV of the Fermi level the density of states, per eV and atom and averaged over about 0.1 eV, is highest (0.29) at the Fermi level. Within 1.5 eV of the Fermi level it is lowest (0.22) at −1.05 eV.", "The rest of the states lies in shells that aren't named, such as most elements' outer s, or in no orbital, as between the atoms. At the Fermi level it is so large that the named shells are a poor description. Most metals' empty p shells aren't projected on, so their neighbours' counts and shares take in part of that weight."]}, "run_times": {"this_property": ["Our DFT code, r²SCAN single point with density of states (9 atoms, 10×10×10 k-mesh, 18×18×18 k-mesh for the density of states): 31 s on 16 vCPUs (AMD EPYC)."]}}